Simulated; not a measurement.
{"formula": "LiCe2NiS5", "space_group": "Cmc2_1", "property": "Bader charges", "method": {"name": "r²SCAN, with Bader's analysis of the density", "program": "our DFT code", "known_error": "In our tests on over 100 crystals, our DFT code's and VASP's mean charges of an element differed by 0.01 e in the median, and by about 0.3 e at most, in perchlorates, where our DFT code's match a calculation with all the electrons."}, "notes": ["Sites are numbered by element in the order of the structure's list, and are given only where an element's atoms differ by 0.05 e or more.", "A Bader charge is not an oxidation state: in a salt it's usually smaller, and in an alloy it also counts how the atoms share the space.", "Our own script averages the atoms' charges, and gives any maximum of the density on a bond between two like atoms of a non-metal or metalloid to those atoms.", "Electrons between the atoms, as in an electride, count as an atom's unless the density has a maximum there.", "The remaining notes are on the crystal's structure and ground state.", "r²SCAN leaves the 4f electron of trivalent Ce at the Fermi level, which can make an insulator a metal. A partly filled 4f shell has several states in r²SCAN, and a calculation can end in one that is up to 0.1 eV per atom above the lowest.", "Without a U, r²SCAN can turn an insulating sulfide or selenide with moments into a metal, as r²SCAN did GaV₄S₈ in our tests, though most such metals had no gap in HSE06 either.", "r²SCAN can give a metal moments that are too large, or that the real one lacks, and can choose the wrong order."], "caution": "The crystal's structure or ground state is in some doubt; see the notes after the results.", "values": {"mean_charges_e": {"Li": 0.9, "Ce": 1.94, "Ni": 0.73, "S": -1.1}, "charges_of_unlike_sites_e": {"S1": -0.97, "S2": -1.18, "S3": -1.1, "S4": -1.23, "S5": -1.02}, "mean_basin_volumes_Å3": {"Li": 3.6, "Ce": 18.8, "Ni": 11.6, "S": 25.1}}, "structure": {"cell": {"a": 3.959, "b": 16.062, "c": 11.211}, "sites": [["Li", "4a", 0, 0.1916, 0], ["Ce", "4a", 0, 0.1292, 0.3052], ["Ce", "4a", 0, 0.124, 0.6707], ["Ni", "4a", 0, 0.4448, 0.4137], ["S", "4a", 0, 0.0254, 0.9873], ["S", "4a", 0, 0.3022, 0.6552], ["S", "4a", 0, 0.3154, 0.3324], ["S", "4a", 0, 0.3448, 0.9888], ["S", "4a", 0, 0.4963, 0.7336]], "relaxed_in": "r²SCAN", "starting_structure": "a calculated one from the Alexandria database"}, "ground_state": {"method": "r²SCAN", "program": "our DFT code", "energy_above_hull_meV_per_atom": 58, "magnetic_order": "antiferromagnetic"}, "notes_on_the_results": {"notes": ["The remaining notes are on the crystal's structure and ground state.", "In its magnetic order, a distortion shifts atoms by up to 0.01 Å, which is averaged out in the structure that is given."]}, "run_times": {"this_property": ["Our DFT code, r²SCAN single point with Bader charges, with its SCF unconverged (36 atoms, 126 k-points, spin-polarised): 26 min on 16 vCPUs (Intel Xeon).", "Our DFT code, r²SCAN single point with Bader charges (36 atoms, 126 k-points, spin-polarised): 53 min on 32 vCPUs (Intel Xeon).", "Together these used 35 vCPU-hours."]}}